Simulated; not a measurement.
{"formula": "MoO(SO4)", "space_group": "P-1", "property": "lattice thermal conductivity", "of": {"temperature_K": 600}, "method": {"name": "the phonons' Boltzmann equation with three-phonon, four-phonon and isotope scattering but none by spins, and wave-like tunnelling between branches, on forces from r²SCAN+U", "program": "The DFT code, phono3py 4.13 and FourPhonon 1.3, with our own scripts for the force constants", "known_error": "In our tests near 300 K, some in PBEsol, crystals that were too anharmonic for this method or had imaginary modes came out at 0.3 to 4 times the measured value."}, "notes": ["The crystal is taken as perfectly ordered, and any mixing of its elements on one kind of site, as in a solid solution, would usually lower the conductivity, and greatly if their masses differ widely.", "The forces are those of the antiferromagnetic state that was calculated, at 0 K. Heat that the spins carry is left out, and so is their scattering of phonons. That scattering would lower the lattice's part, above all where the spins are disordered. In our test at 300 K, MnF₂, MnO and MnTe, and NiO and Fe₂O₃ with a U, came out at 0.7 to 1.4 times their measured conductivities, but Cr₂O₃ at 3.4 times.", "An element's sites are numbered in the order in which the structure lists them.", "Wavevectors q are in the reciprocal axes of the conventional cell.", "The remaining notes are on the crystal's structure and ground state.", "The gap in r²SCAN+U may be too narrow, but a U on Mo or W can also open a gap in a crystal that is really a metal.", "r²SCAN+U can choose the wrong magnetic order, or give one to a crystal that really has none."], "caution": "Some of these results are doubtful; see the notes after them.", "values": {"conductivity_W_per_m_K": null}, "structure": {"cell": {"a": 5.181, "b": 5.268, "c": 7.367, "alpha": 110.07, "beta": 108.97, "gamma": 92.44}, "sites": [["Mo", "1a", 0, 0, 0], ["Mo", "1g", 0, 0.5, 0.5], ["S", "2i", 0.396, 0.1415, 0.7522], ["O", "2i", 0.0645, 0.2954, 0.236], ["O", "2i", 0.2946, 0.1865, 0.9258], ["O", "2i", 0.2767, 0.8687, 0.5865], ["O", "2i", 0.2987, 0.8258, 0.164], ["O", "2i", 0.3351, 0.3565, 0.6688]], "relaxed_in": "r²SCAN+U (U = 2.7 eV on Mo)", "starting_structure": "a calculated one from the Alexandria database"}, "ground_state": {"method": "r²SCAN+U", "program": "dft", "energy_above_hull_meV_per_atom": 0, "magnetic_order": "antiferromagnetic"}, "notes_on_the_results": {"notes": ["The conductivity isn't settled, since the calculation gives its phonons a mean width of 11.3% of their frequencies, which is too wide for the method, whose limit is 8%. That width may be the method's error, since the crystal has stiff bonds, with phonons up to 1254 cm⁻¹, and where such bonds swing, as in a molecular ion, this method can overstate four-phonon scattering. Without four-phonon scattering, whose calculated rates are unsure once they are so high, the mean width would be 4.7%. The fitted force constants give no imaginary phonon.", "The mesh of phonons is too coarse for it. The solution itself came to 1.92 W/(m K), as a mean over directions. That and the figures below may be far off, and count as no values. In our tests, crystals that were too anharmonic mostly came out at 0.4 to 0.9 times their measured conductivities, but CuI at 4 times. The force constants were fitted to the forces in 70 randomly displaced supercells, with Born charges found by perturbation theory with PBEsol+U, on the crystal as relaxed in that, with a U of 4.38 eV on Mo.", "By direction, the solution came to 1.79 W/(m K) along a, 1.66 along b and 2.03 along c, and its principal values are 1.00, 2.22 and 2.54. The lowest lies 43° from b.", "The heat capacity is 2.84 MJ/(m³ K). In displacements as large as classical thermal motion's, the cubic forces are 20% of the harmonic ones. The strongest bonds set that figure, which says little of a loosely held atom. Over all the modes, most of which carry little heat, the phonons' widths are on average 11.3% of their frequencies, and would be 4.7% without four-phonon scattering. Four-phonon collisions make 47% of the scattering of those that carry the heat.", "Half of the heat is carried by phonons below 54 cm⁻¹, and nine tenths below 340, in a spectrum that reaches 1254 and whose widest gap runs from 782 to 1025. Half is carried by free paths of over 18 nm, in modes that hold 0.26% of the heat capacity. Half is carried by phonons that are faster than 3.6 km/s, and half by those that live longer than 3.5 ps. These medians follow whichever modes still carry the heat, so more scattering can raise them. Those figures are of the mean over directions. In the worst one, half of the heat is carried by modes that hold 0.23% of the heat capacity, and the carriers' velocities have a median component that way of 1.8 km/s, and their lifetimes a median of 2.6 ps. In the best, those are 0.17%, 3.0 km/s and 4.1 ps.", "By frequency, in steps of 100 cm⁻¹ from zero, the shares of the heat are 74, 9, 5, 4, 0, 0, 1 and 4%, with 3% above 800. By branch, counted from the lowest at each wavevector, the first 6 carry 22, 33, 20, 2, 1 and 1%, and the other 36 together 23%.", "These are the 8 modes with the largest shares of the heat on this mesh of 567 wavevectors, each with its number of equivalent wavevectors, its frequency, speed and lifetime, and their joint share: branch 2 at q = (0, 1/9, 0), ×2, 32 cm⁻¹, 7.0 km/s, 7.8 ps, 4.3%; branch 2 at q = (1/9, −1/9, 0), ×2, 47 cm⁻¹, 6.8 km/s, 8.0 ps, 3.9%; branch 3 at q = (1/9, 0, 0), ×2, 53 cm⁻¹, 8.1 km/s, 4.4 ps, 3.3%; branch 3 at q = (0, 0, 1/7), ×2, 54 cm⁻¹, 7.4 km/s, 5.4 ps, 3.1%; branch 3 at q = (0, 1/9, 0), ×2, 45 cm⁻¹, 6.9 km/s, 5.6 ps, 3.0%; branch 2 at q = (−1/9, 1/9, 1/7), ×2, 52 cm⁻¹, 7.0 km/s, 6.5 ps, 2.9%; branch 3 at q = (1/9, 0, −1/7), ×2, 57 cm⁻¹, 7.2 km/s, 4.7 ps, 2.8%; branch 2 at q = (0, 1/9, −1/7), ×2, 28 cm⁻¹, 4.6 km/s, 8.7 ps, 2.1%. The modes nearest Γ also stand for the longer waves that the mesh misses, so their shares, and those of the lowest frequencies, depend on the mesh. The four-phonon rates are sampled at random, so the lifetime and share of a mode that is scattered mostly that way can be far off.", "It would be 111% higher without four-phonon scattering, the same with one isotope of each element, and 1% lower by relaxation times, which treat every collision as resisting the flow. The rise without four-phonon scattering is more than those collisions' share suggests, partly since it rests on modes with little other scattering, which are sampled coarsely. Tunnelling between modes gives 30% of it, or 0.57 W/(m K), which is left out of the shares of the heat above. Our own correction for the longest sound waves, which phono3py's mesh samples poorly, gives 13% of the conductivity. In grains of 100 nm, whose walls scatter every phonon, it is 1.66 W/(m K), or 86% as much. That includes 0.57 W/(m K) of tunnelling, which was calculated again with the walls' scattering added to the modes' widths. Of the heat in those grains, tunnelling aside, half is carried below 59 cm⁻¹ and nine tenths below 569, and the lowest three branches carry 68%. With tunnelling, the conductivity within such a grain is 1.54 W/(m K) along a, 1.43 along b and 1.77 along c. Tunnelling isn't calculated again for the mean values without four-phonon scattering and with one isotope of each element, but is held at 0.57 W/(m K).", "By the fitted force constants, the lowest optical mode at Γ is 81 cm⁻¹, with 88% of its kinetic energy on O (37% on O3 and 21% on O2) and 12% on S; and the lowest mode of the waves that double the cell, at q = (1/2, 0, 0), is 44 cm⁻¹, with 99% of its kinetic energy on O (33% on O3 and 23% on O5). A mode can be low because its atoms are heavy, so these shares needn't show which atom is held most loosely.", "At 600 K its phonons are strongly damped. Heat then also shifts their frequencies, which is left out, and can change the value by a third or more. The widths and the four-phonon share may be too high, and the conductivity too low, since the crystal has stiff bonds, with phonons up to 1254 cm⁻¹, and where such bonds swing, as in a molecular ion, this method can overstate four-phonon scattering.", "A separate calculation of its harmonic spectrum, by frozen waves, found no imaginary mode at its own wavevectors."]}, "run_times": {"this_property": ["Drawing of randomly displaced supercells: 3 s on 4 vCPUs (AMD EPYC).", "r²SCAN+U single point, 74 runs (spin-polarised): from 33 s (84 atoms, 9 k-points) to 4.0 min (140 atoms, 12 k-points) on 16 vCPUs, summing to 1.8 h.", "PBEsol+U single point, 2 runs (28 atoms, 36 k-points, spin-polarised): 8 s each on 16 vCPUs (AMD EPYC).", "PBEsol+U search for the lowest filling of the orbitals (28 atoms, 8 k-points, spin-polarised, light settings): 22 s on 4 vCPUs (AMD EPYC).", "PBEsol+U relaxation, 2 runs (28 atoms, spin-polarised): 25 s (36 k-points, 11 steps) and 36 s (120 k-points, 5 steps) on 16 vCPUs (AMD EPYC).", "PBEsol+U single point with band energies, 2 runs (28 atoms, 120 k-points, spin-polarised): 29 s (bands at 24 k-points) and 46 s (bands at 125 k-points) on 16 vCPUs (AMD EPYC).", "PBEsol+U DFPT permittivity and Born charges with their ground state (28 atoms, 48 k-points, 5×5×5 k-mesh for the density and further k-points of its own for the field's response, spin-polarised): 8.0 min on 16 vCPUs (Intel Xeon).", "phono3py and FourPhonon, phonon Boltzmann transport with three-phonon scattering and randomly sampled four-phonon processes, after a fit of force constants to given forces (14 atoms, 567 three-phonon q-points): 9.3 min on 16 vCPUs (AMD EPYC).", "Together these used 35 vCPU-hours."]}}